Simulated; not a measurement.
{"formula": "Rh2GaAl", "space_group": "P4/mmm", "property": "relaxed structure and formation energy", "method": {"name": "r²SCAN", "program": "dft", "known_error": "On alloys and other crystals with few anions or none in our tests, it missed measured formation enthalpies by 0.05 eV per atom and volumes by 1.5% on average. Its competing phases and elements may have used any of our builds. Put on one zero, their energies agreed within 0.13 meV per atom in nine of ten, but about one magnetic run in fifty ended in another state."}, "notes": ["A learned potential took the relaxation's first steps, and DFT finished it. No distortion of lower symmetry was looked for, except any that an order of spins or orbitals brings, so the crystal may be unstable against one.", "The hull is built from a list of measured and predicted phases of these elements, in the same method. Most of those were relaxed by a learned potential and then loosely by DFT, which in a few left the potential's cell as it was.", "In our tests the cohesive energies of 22 transition metals missed by 0.4 eV per atom on average, and a compound carries its elements' errors in proportion.", "The states at the Fermi level are averaged over about 0.1 eV.", "The formation energy is relative to fcc Rh, α-Ga and fcc Al.", "Our list of phases has no other structure of this formula, so none was compared."], "structure": {"cell": {"a": 2.991, "c": 5.972}, "sites": [["Rh", "2g", 0, 0, 0.2511], ["Ga", "1c", 0.5, 0.5, 0], ["Al", "1d", 0.5, 0.5, 0.5]], "relaxed_in": "r²SCAN", "before_relaxation": {"source": "a calculated one from the Alexandria database", "space_group": "P4/mmm", "cell": {"a": 3.018, "c": 6.041}, "sites": [["Rh", "2g", 0, 0, 0.2521], ["Ga", "1c", 0.5, 0.5, 0], ["Al", "1d", 0.5, 0.5, 0.5]]}}, "values": {"formation_energy_eV_per_atom": -0.947, "energy_above_hull_meV_per_atom": 0, "cohesive_energy_eV_per_atom": 5.28, "band_gap_eV": 0.0, "states_at_fermi_level_per_eV_per_atom": 0.27, "unenhanced_sommerfeld_coefficient_mJ_per_K2_per_mol_of_atoms": 0.64, "density_g_per_cm3": 9.41, "volume_Å3_per_atom": 13.35, "magnetic_order": "none", "dimensions_of_bonding": 3, "is_polar": false, "nearest_neighbours_Å": {"Rh–Al": 2.58, "Rh–Ga": 2.59}, "neighbours": {"Rh": "4 Al at 2.58 Å, 4 Ga at 2.59 Å and 6 Rh (1 at 2.97, 4 at 2.99 and 1 at 3.00 Å)", "Ga": "8 Rh at 2.59 Å, 2 Al at 2.99 Å and 4 Ga at 2.99 Å", "Al": "8 Rh at 2.58 Å, 2 Ga at 2.99 Å and 4 Al at 2.99 Å"}, "lowest_mixture_of_other_formulas": [{"formula": "Rh3GaAl2", "space_group": "P4/mmm", "share_of_atoms": 0.75, "formation_energy_eV_per_atom": -1.02, "structure_is_from": "OQMD"}, {"formula": "RhGa", "space_group": "Pm-3m", "share_of_atoms": 0.25, "formation_energy_eV_per_atom": -0.727, "structure_is_from": "the Materials Project"}], "energy_above_that_mixture_meV_per_atom": 0}, "notes_on_the_results": {"notes": ["The relaxed crystal is itself among the listed phases, one built by analogy with a form of Co₂GaAl.", "No lower state came from starting with parallel spins.", "Its electrons could fill whole bands, but these overlap the next by at least 1.02 eV."]}, "run_times": {"relaxation_and_ground_state": ["The learned potential PET-MAD, first guess at the structure, which DFT may not use (4 atoms): 11 s on 4 vCPUs (Intel Xeon).", "r²SCAN single point, 4 runs (4 atoms): from 4 s (576 k-points, light settings) to 7 s (576 k-points, spin-polarised, light settings) on 4 vCPUs (AMD EPYC), summing to 24 s.", "r²SCAN relaxation (4 atoms, 810 k-points, 4 steps): 9 s on 4 vCPUs (AMD EPYC).", "r²SCAN relaxation (4 atoms, 3,872 k-points, 6 steps): 10 s on 16 vCPUs (AMD EPYC).", "r²SCAN single point with band energies (4 atoms, 810 k-points, bands at 364 k-points): 8 s on 4 vCPUs (AMD EPYC).", "Together these used 6.1 vCPU-minutes."]}}